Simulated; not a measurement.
{"formula": "NaAlTeS", "space_group": "Cc", "property": "refractive index and optical absorption", "method": {"name": "r²SCAN+rVV10 by independent particles, moved to HSE06's gap, without excitons, local fields, phonons or spin–orbit coupling", "program": "dft", "known_error": "In our tests on 54 crystals with direct gaps over 1.2 eV, it missed the refractive index measured below the gap by 3% on average, while Abbe numbers were about a quarter too high, and absorption near the edge was often only half the measured."}, "notes": ["If p, d or f levels of Te form a band edge, spin–orbit coupling mixes them, which can shrink the spread between polarisations.", "The onsets share the error of HSE06's gap. In our tests on 150 semiconductors to which it gave 1 to 4 eV, HSE06 missed the measured gap by 0.3 eV on average, and was up to about 1 eV too narrow in ionic ones.", "The remaining notes are on the crystal's structure and ground state.", "The gap in r²SCAN+rVV10 is typically 20 to 30% too narrow, by our tests."], "caution": "Some of these results are doubtful; see the notes after them.", "structure": {"cell": {"a": 9.289, "b": 9.809, "c": 6.311, "beta": 131.45}, "sites": [["Na", "4a", 0, 0.1434, 0], ["Al", "4a", 0.0272, 0.3913, 0.4533], ["Te", "4a", 0.1652, 0.152, 0.6925], ["S", "4a", 0.1122, 0.4122, 0.1933]], "relaxed_in": "r²SCAN+rVV10", "starting_structure": "a calculated one from the Open Quantum Materials Database"}, "values": {"refractive_index_at_long_wavelengths": 2.23, "electronic_permittivity": 4.97, "refractive_index_at_589_nm": 2.35, "refractive_index_at_589_nm_by_polarisation": {"at 7° from c": 2.24, "along b": 2.38, "nearly perpendicular to the bc plane": 2.42}, "birefringence_at_long_wavelengths": 0.143, "birefringence_at_589_nm": 0.181, "abbe_number": 14, "onset_of_direct_absorption_at_1_per_μm_eV": 3.89, "onset_above_band_gap_eV": 0.23, "onset_of_direct_absorption_at_10_per_μm_eV": 4.25, "direct_absorption_at_589_nm_per_μm": 0, "efficiency_of_an_ideal_solar_cell_0.5_μm_thick_by_direct_absorption_percent": 0.2}, "ground_state": {"method": "r²SCAN+rVV10", "program": "dft", "energy_above_hull_meV_per_atom": 14, "magnetic_order": "none"}, "notes_on_the_results": {"notes": ["Every transition is moved up by 0.32 eV, which makes the least direct gap 3.76 eV, as in HSE06. The band gap in HSE06 is 3.66 eV, and without phonons nothing is absorbed between the two.", "The transition across r²SCAN+rVV10's least direct gap, at Γ, is allowed: its Kane energy 2|p|²/m is 3.53 eV, as a mean over polarisations.", "Some polarisation reaches 1 per μm at 3.79 eV, and at 4.13 eV all of them do, a spread of 0.34 eV. The first polarisation lies at 55° from c and the last at 18° from a, 86° apart.", "Up to 11 eV, the mean ε₂, smoothed by 0.1 eV, has a peak of 9.7 at 5.9 eV.", "Spin–orbit coupling, which is left out, narrows the least direct gap by 0.10 eV, and may move the onsets by as much."]}, "run_times": {"this_property": ["HSE06 single point with band energies (8 atoms, 3×3×3 k-mesh, bands at 9 k-points): 25 s on 16 vCPUs (Intel Xeon).", "r²SCAN+rVV10 single point with independent-particle optics (8 atoms, 72 k-points, 36-point k-mesh for the optics, 74 bands, k·p interpolation between the k-points): 78 s on 4 vCPUs (Intel Xeon).", "r²SCAN+rVV10 single point with independent-particle optics (8 atoms, 72 k-points, 1 k-point for the optics, 18 empty bands): 48 s on 4 vCPUs (Intel Xeon).", "Together these used 15 vCPU-minutes."]}}